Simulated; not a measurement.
{"formula": "Pr2Mn3Sb4S12", "space_group": "P-1", "property": "magnetic ground state among collinear orders", "method": {"name": "r²SCAN", "program": "our DFT code", "known_error": "On insulators without a U in our tests, it told rightly whether a magnet has a net moment or is an antiferromagnet in 124 of 135, missed measured ordered moments by 0.4 μB on average, and gave an order to 9 of 22 that really have none. Its competing phases and elements may have used one too. Put on one zero, their energies agreed within 0.13 meV per atom in nine of ten, but about one magnetic run in fifty ended in another state."}, "notes": ["The moments are spins alone, and a site's is that within a sphere whose radius is about 0.4 of its atom's shortest bond.", "A label such as Mn1 counts that element's sites, in the structure's order.", "The values with spin–orbit coupling rest on a further run, with no atom moved and the spins started along c. All the others leave it out. That run, and the one without it on the same k-points, are VASP's in r²SCAN, since our DFT code can't add it with our PAW files that hold 4f electrons in the core. VASP's hold them there too.", "Pr is calculated as trivalent, with its 4f electrons held in the core, so their moment and levels are left out. Its PAW file is pslibrary's, regenerated with an added f projector that was set by agreement with VASP.", "The ground state's values with spin–orbit coupling are our DFT code's without it, plus the changes that VASP finds in r²SCAN, since our DFT code can't add it with our PAW files that hold 4f electrons in the core."], "caution": "Some of these results are doubtful; see the notes after them.", "structure": {"cell": {"a": 3.925, "b": 10.238, "c": 12.189, "alpha": 93.56, "beta": 98.19, "gamma": 100.91}, "sites": [["Pr", "2i", 0.1187, 0.3441, 0.861], ["Mn", "1a", 0, 0, 0], ["Mn", "2i", 0.2297, 0.9952, 0.3831], ["Sb", "2i", 0.2702, 0.7378, 0.8199], ["Sb", "2i", 0.4735, 0.6653, 0.4494], ["S", "2i", 0.0953, 0.4722, 0.6493], ["S", "2i", 0.136, 0.0842, 0.1967], ["S", "2i", 0.1847, 0.8629, 0.5442], ["S", "2i", 0.2633, 0.439, 0.1038], ["S", "2i", 0.4139, 0.8223, 0.0224], ["S", "2i", 0.4864, 0.195, 0.709]], "relaxed_in": "r²SCAN", "starting_structure": "a measured one from the Crystallography Open Database"}, "values": {"magnetic_order_without_4f_moments": "antiferromagnetic", "kind_of_order_is_decided_in_this_method": true, "net_moment_without_4f_moments_μB_per_formula_unit": 0.0, "site_moments_without_4f_moments_μB": {"Mn1": [4.25, -4.25], "Mn2": [4.24, -4.24]}, "with_spin_orbit": {"sizes_of_spin_moments_without_4f_moments_μB": {"Mn": 4.25}, "net_spin_moment_without_4f_moments_μB_per_formula_unit": 0.07}, "without_it_on_the_same_k_points": {"sizes_of_spin_moments_without_4f_moments_μB": {"Mn": 4.25}, "net_spin_moment_without_4f_moments_μB_per_formula_unit": 0.0}, "list_of_orders": [{"order": "the ground state's order (spins opposed in half of the Mn2–Mn2 pairs at 3.51 Å, all of the Mn1–Mn2 pairs at 4.60 Å and half of the Mn1–Mn1 pairs at 10.25 Å)", "energy_meV_per_magnetic_atom": -29}, {"order": "spins opposed in all of the Mn2–Mn2 pairs at 3.51 Å, all of the Mn1–Mn2 pairs at 4.60 Å and all of the Mn1–Mn1 pairs at 10.25 Å", "energy_meV_per_magnetic_atom": -24}, {"order": "spins opposed in all of the Mn2–Mn2 pairs at 3.51 Å, all of the Mn1–Mn2 pairs at 4.60 Å and none of the Mn1–Mn1 pairs at 10.25 Å", "energy_meV_per_magnetic_atom": -24}, {"order": "parallel spins", "energy_meV_per_magnetic_atom": 0}]}, "ground_state": {"method": "r²SCAN", "program": "our DFT code", "energy_above_hull_meV_per_atom": 9}, "notes_on_the_results": {"notes": ["By their coarse meshes of k-points, the list's energies can be several meV off.", "The crystal's relaxation began in space group C2/m with 21 atoms in the primitive cell, and didn't keep that symmetry.", "Spins are opposed in all of the Mn2–Mn2 pairs at 3.29 Å and in none at 3.59 Å. The spins form alternating (102) layers, 3.0 Å apart.", "This is the lowest state found from 11 collinear starts. The list's distances and energies, per Mn, are from rougher runs with fewer k-points, on the structure relaxed from parallel spins. With the two compared states relaxed and with the full k-points, this state lies 39 meV per Mn below parallel spins. The list leaves out further states, from −19.0 up.", "Without a U, the gap in r²SCAN of a compound with moments on an open d shell can be several times too narrow."]}}